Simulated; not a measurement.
{"fragment": "CH3CC", "formula": "C3H3", "face": "CoSi₂(111)", "about": "Part of a network of reactions for the thermal atomic layer deposition of CoSi2 on itself. The slab was cut from the crystal at rev-vdW-DF2's lattice (a = 5.349 Å), and is 10.7 Å thick, with its lowest 50% of atoms held and Si outermost. In rev-vdW-DF2 it had the lowest surface energy of 18 endings of 9 low-index faces that aren't polar, each in its smallest cell, at chemical potentials midway between those of the film's equilibria with its two neighbouring solids. In rev-vdW-DF2's tests of this slab with Cl, CO and an adatom, a finer k-mesh than the energies' moved an energy of adsorption by up to 0.02 eV (1.6%), a wider cell (where the site was the same) by 0.01 eV (1.2%), and more held layers by 0.09 eV (7.5%), where the percentages are of those energies' mean size.", "method": "Plane-wave PAW DFT. rev-vdW-DF2 made the structures and vibrations, from starts that learned potentials proposed, and r²SCAN+rVV10, optB88-vdW and RPBE are single points on those structures. optB88-vdW is close kin to rev-vdW-DF2, so their agreement shows little, and RPBE has no dispersion, so it binds large fragments too weakly. A star marks what is adsorbed. Each fragment is alone in its cell on a clean face, where a film that grows is crowded and rough. Energies are electronic, with no zero-point energy unless they say so. The slab is Co36Si72, with its lowest 54 atoms held, in a cell of 1.12 nm² by 27.5 Å, with a dipole correction. Its k-mesh is 2×2 shifted for structures and 3×3 shifted for energies, which are extrapolated from a Gaussian smearing of 0.2 eV. Each energy had a search for lower electronic states. rev-vdW-DF2's also tested for a magnet, and the other methods have spin only where it found one. Free molecules and solids were relaxed in rev-vdW-DF2 too, in cells and meshes of their own, and each method has one cutoff for them and the slab. Atoms count as bonded within 1.22 times the sum of their covalent radii plus 0.1 Å, and hollows of different stacking aren't told apart. Wavenumbers are with the slab held still, so by the reduced mass the stretch of a bond to one of its atoms is too low, by up to about half where that atom is much the lighter.", "search": "The learned potential PET-MAD relaxed 112 starts, which were made by docking it at random sites. It then tried 64 changes to the lowest. Another learned potential relaxed 144 more starts. DFT relaxed 5 of the proposed structures.", "known_errors": ["Against 9 binding energies of H, O and small molecules on Ru, Rh and Ir, derived from measurements, the mean absolute error was 0.33 eV (29% of the mean size) in rev-vdW-DF2, 0.49 (43%) in r²SCAN+rVV10, 0.33 (29%) in optB88-vdW and 0.29 (25%) in RPBE. In rev-vdW-DF2, all of them were too strong. RPBE's error is mostly that of NH₃ and two alkanes, which it binds too weakly or not at all. In rev-vdW-DF2, 7 differences between them of over 0.2 eV (0.61 on average) were 25% off, and 100% had the right sign. So rev-vdW-DF2 missed our pass mark (0.2 eV and 25%, with differences under 50% off and 85% right in sign). Trends between faces are barely tested. No measured case had a halogen, a precursor or a large ligand, or was on Mo or a compound.", "A random 75 early fragments were searched again, about three times as hard and from another seed. In rev-vdW-DF2 that found a state over 0.1 eV lower (3% of a mean formation energy) in 6 of them, by at most 0.8 eV. The larger ones among them had had about 50 to 65 starts on PET-MAD, where later ones have 112."], "formation_energy_eV": {"reaction": "3 CH4(g) → CH3CC* + 4.5 H2(g)", "rev-vdW-DF2": 3.64, "r²SCAN+rVV10": 3.91, "optB88-vdW": 3.64, "RPBE": 4.5, "range": "0.86 eV, 22% of their mean size (0.27 eV without RPBE)", "signs": "agree"}, "in_rev-vdW-DF2": {"bonded": "C to 1 Co and 1 Si (×2)", "bonds_to_the_slab_Å": {"C1–Si(s)": [1.79], "C1–Co(s)": [1.94], "C2–Si(s)": [1.96], "C2–Co(s)": [2.17]}, "own_bonds_Å": {"C1–C2": 1.34, "C2–C3": 1.51, "C3–H4": 1.1, "C3–H5": 1.1, "C3–H6": 1.1}, "bader_charge_e": -1.42, "bader_charges_e": {"C1": -0.97, "C2": -0.58, "C3": 0.04, "H4": 0.04, "H5": 0.02, "H6": 0.03}, "work_function_eV": {"clean": 5.15, "with_it": 4.73}, "d_band_centre_of_the_bonded_atoms_when_clean_eV": -1.26, "largest_move_of_a_slab_atom_Å": 0.21, "wavenumbers_cm-1": "109 122 183 271 348 371 411 594 949 988 1034 1339 1416 1419 1510 2934 2997 3014", "poses_and_their_eV_above_it_on_the_structures_mesh": [["C to 1 Co and 1 Si (×2)", 0.0], ["C to 2 Co and 2 Si; C to 1 Co and 1 Si", 0.21], ["C to 1 Co and 1 Si; C to 1 Si", 0.27]], "structure_Å": "C1 0.00 0.00 1.13; C2 0.86 0.98 1.45; C3 1.78 1.07 2.63; H4 1.29 1.65 3.43; H5 2.03 0.07 3.03; H6 2.71 1.59 2.37; Co(s) 0.98 0.11 -0.54; Si(s) -1.09 -1.04 0.15; Si(s) 0.90 2.41 0.11"}, "run_times": ["a search for a fragment's poses with the learned potential PET-MAD (114 atoms): 709 s on 16 vCPUs (AMD EPYC).", "relaxations with a learned potential, and not DFT (114 atoms): 11 s on one shared H100.", "rev-vdW-DF2 relaxation of a slab, 6 runs (108 to 114 atoms): 32 to 427 s each on 16 vCPUs (AMD EPYC).", "rev-vdW-DF2 single point on a slab, with a search for lower electronic states, 3 runs (108 to 114 atoms): 19 to 466 s each on 16 vCPUs (AMD EPYC).", "r²SCAN+rVV10 single point on a slab, with a search for lower electronic states, 2 runs (108 to 114 atoms): 115 to 294 s each on 16 vCPUs (AMD EPYC).", "optB88-vdW single point on a slab, with a search for lower electronic states, 2 runs (108 to 114 atoms): 45 to 76 s each on 16 vCPUs (AMD EPYC).", "RPBE single point on a slab, with a search for lower electronic states, 2 runs (108 to 114 atoms): 34 to 75 s each on 16 vCPUs (AMD EPYC).", "rev-vdW-DF2 force constants of an adsorbate by finite differences in the DFT code (114 atoms): 751 s on 16 vCPUs (AMD EPYC)."]}